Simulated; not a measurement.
{"material": "amorphous SiO₂/largely crystalline HfO₂ with an oxide layer of 75% Ga and 25% La", "family": "dipole layers between amorphous silica and largely crystalline hafnia", "design": {"dopant": "Ga", "codopant": "La", "share": 25}, "added_cations_1e14_per_cm2": {"Ga": 5.44, "La": 1.81}, "method": "Learned potentials made this structure. NEP89 quenched the two films, and PET-MAD relaxed them, and then, with every mass set to 25 u, melted the middle of the stack at 5000 K, held it at 3200 K for 4.5 ps, cooled it to 1400 K in 9 ps and then to 100 K, and relaxed it. r²SCAN at 500 eV (PAW, Γ point, dipole correction) then relaxed it for up to 12 steps, towards 0.12 eV/Å. Atoms tagged 0 stayed where the potentials put them, and those tagged 2 moved as one body. The undoped stacks' and crystalline oxides' values were calculated beforehand in the DFT code, with the same PAW files. A threshold shift is the vacuum step of a blank, which is the same stack with a layer of HfO₂, less this stack's.", "check_against_measurements": "This method missed its check: for six elements, differences between mean shifts were 0.32 V off, where 0.25 was allowed and predicting no change gives 0.44. That supports a large change's direction, and not its size. The other quantities are unchecked. No measured shift was compared for Ga.", "limits": "There is no silicon channel, gate metal or fixed charge, and the layer was put at the interface by hand. The potentials have no explicit long-range electrostatics. PET-MAD's energies favour large dipoles more than r²SCAN's do, so it probably exaggerates differences between layers. The slab's free faces can set its gap. The melt's height is fixed by an assumed volume for each oxide, which the added thickness mostly repeats.", "note": "This is one small glass. Its step scatters from glass to glass by 0.6 to 1.2 V, depending on the layer, so only the mean of many is a prediction. A state's shares are as the DFT code divides it among the atoms, and another division would give other shares.", "zero_of_the_shifts": "The blank only adds HfO₂ to HfO₂, which should shift nothing, yet its vacuum step lies 0.26 ± 0.05 V from that of the stack with no layer, for an unknown cause. So the zero of these shifts is unsure by about that much, and those from the blank were mostly more negative than the measured ones. This layer's mean shift is negative from the blank and positive from the stack with no layer, so the calculation doesn't show which way it moves a threshold.", "threshold_shift_of_all_cells_V": {"mean": -0.151, "standard_error": 0.07, "cells": 128, "mean_from_the_stack_with_no_layer": 0.114}, "r2SCAN": {"vacuum_step_hafnia_less_silica_eV": -1.403, "slab_gap_eV": 3.878, "highest_filled_state_shares": {"O": 0.96, "Si": 0.03, "Hf": 0.0, "Ga": 0.0, "La": 0.0}, "lowest_empty_state_shares": {"O": 0.46, "Si": 0.0, "Hf": 0.4, "Ga": 0.13, "La": 0.01}, "threshold_shift_V": 0.348, "largest_force_left_eV_per_angstrom": 0.074, "dopants": {"Ga": {"effective_coordination_number": 4.0, "oxygen_bond_angstrom": 1.862, "share_of_its_oxygens_on_Si": 0.11, "share_of_its_oxygens_on_Hf": 0.68}, "La": {"effective_coordination_number": 5.24, "oxygen_bond_angstrom": 2.43, "share_of_its_oxygens_on_Si": 0.67, "share_of_its_oxygens_on_Hf": 0.25}}, "Si_O_Si_bridges": 46, "oxygens_on_one_Si": 5, "O_O_bonds": 0}, "structure_from_the_learned_potentials": {"cell_angstrom": [10.5, 10.5, 29.0], "elements": "O Si O O O Si Si Si Si O O Si O O Si O O Si O O O Si O O O O O Si Si Si O O O O O Si O Si O Si O O O Si Si O O O Si Si O O Si O Si O O O O O O Si O O Si O O O O O O Si Hf O O Hf O Hf O Hf O O Hf O Hf O O O O O Hf Hf Hf O O Hf O O O Hf O Hf O Hf O O O O Hf Hf Hf Hf O Hf O O O Hf O O O O O Hf O Hf O O O O Hf O O O O Hf O O O O O Hf O O O O O O Ga O La Ga Ga O O O O La O O O Ga Ga Ga", "tags": "00010110100001111010110111100011010001011100000110011110100001100101011122221121112222111111222122112222111122111222211221212211111221112122221111111111111111111111", "positions_angstrom": [[9.705, 2.914, 5.469], [5.353, 4.503, 6.88], [2.316, 9.972, 5.994], [6.75, 3.232, 10.479], [0.91, 6.389, 7.809], [8.946, 6.297, 11.622], [5.275, 10.386, 12.014], [0.956, 6.766, 6.21], [1.414, 6.895, 11.818], [6.154, 0.969, 8.075], [7.594, 1.298, 5.907], [10.492, 2.656, 8.619], [0.578, 3.699, 7.524], [8.976, 9.89, 12.522], [5.258, 3.507, 9.825], [1.656, 7.235, 10.251], [2.186, 10.006, 10.361], [9.18, 1.547, 6.246], [5.254, 10.255, 10.397], [6.654, 5.392, 6.5], [2.153, 3.252, 12.071], [2.209, 9.746, 11.965], [1.204, 1.643, 8.997], [3.703, 10.175, 12.514], [9.646, 2.352, 16.286], [5.622, 1.366, 12.64], [5.079, 1.818, 15.152], [7.882, 5.614, 7.506], [3.874, 9.891, 6.53], [2.011, 6.292, 8.995], [1.808, 8.283, 12.52], [7.366, 6.219, 10.641], [5.508, 2.968, 6.363], [0.041, 6.195, 12.312], [10.183, 0.298, 5.896], [0.75, 9.684, 6.459], [4.953, 0.424, 5.828], [8.026, 7.384, 9.729], [9.308, 1.839, 7.844], [2.813, 4.408, 11.236], [10.202, 0.166, 10.447], [4.406, 4.233, 11.008], [0.666, 5.363, 5.387], [6.073, 1.426, 6.51], [3.725, 6.947, 6.692], [9.153, 5.271, 6.661], [5.13, 4.514, 8.501], [2.162, 4.844, 9.774], [6.326, 1.896, 14.053], [10.303, 4.247, 6.202], [4.221, 5.457, 6.235], [9.636, 3.306, 9.84], [0.965, 0.091, 9.439], [8.28, 7.41, 12.676], [8.169, 4.022, 10.206], [3.804, 10.355, 8.094], [1.128, 0.254, 12.655], [2.442, 7.147, 5.756], [4.506, 8.368, 6.455], [0.769, 9.697, 8.092], [0.193, 8.203, 5.993], [7.827, 8.864, 12.072], [8.021, 10.162, 16.835], [7.91, 7.113, 8.156], [4.909, 0.551, 9.044], [2.613, 5.795, 12.256], [7.689, 4.542, 8.727], [4.498, 2.074, 9.556], [3.37, 6.848, 8.289], [6.346, 9.33, 12.594], [7.66, 8.811, 10.416], [10.053, 0.526, 12.055], [0.814, 6.423, 23.174], [0.806, 2.421, 21.606], [0.814, 4.946, 21.79], [4.312, 1.169, 23.187], [9.831, 8.815, 19.971], [2.407, 9.991, 18.089], [2.564, 5.273, 23.607], [0.92, 2.218, 19.419], [2.716, 1.103, 19.309], [8.054, 0.215, 19.189], [6.061, 3.833, 22.08], [6.064, 0.021, 23.613], [0.81, 1.166, 23.186], [7.81, 10.2, 21.792], [6.058, 3.362, 19.999], [6.716, 3.452, 14.3], [3.9, 6.425, 17.632], [3.797, 4.24, 14.785], [5.38, 3.806, 15.89], [4.345, 2.406, 19.401], [7.812, 6.422, 23.177], [4.309, 7.67, 21.599], [0.812, 10.201, 21.785], [9.519, 9.488, 18.128], [2.561, 2.463, 23.561], [7.807, 2.423, 21.601], [2.199, 0.601, 16.384], [7.803, 6.539, 19.808], [6.064, 7.712, 23.554], [7.811, 1.171, 23.185], [4.313, 10.198, 21.798], [2.562, 3.831, 22.085], [9.401, 3.034, 19.229], [0.976, 5.961, 17.773], [5.67, 1.069, 18.696], [9.49, 7.73, 16.336], [6.062, 9.084, 22.082], [9.561, 9.087, 22.071], [6.333, 9.65, 18.164], [2.637, 4.931, 18.256], [9.191, 5.088, 15.933], [4.313, 6.417, 23.182], [2.556, 7.715, 23.552], [9.554, 2.467, 23.563], [7.808, 7.672, 21.592], [0.805, 7.283, 19.541], [7.94, 5.36, 18.116], [9.563, 5.278, 23.604], [4.311, 4.946, 21.791], [1.137, 5.678, 14.773], [9.562, 7.718, 23.542], [4.288, 7.516, 19.476], [4.309, 2.419, 21.602], [2.561, 9.084, 22.077], [7.574, 0.994, 14.459], [2.574, 3.595, 19.927], [9.75, 6.091, 19.984], [5.874, 8.923, 19.956], [7.752, 6.762, 16.665], [9.563, 0.023, 23.602], [6.062, 5.271, 23.605], [4.238, 3.571, 17.711], [2.529, 8.806, 19.943], [7.531, 2.077, 19.379], [2.557, 0.021, 23.606], [5.833, 6.27, 19.756], [7.812, 4.95, 21.789], [0.814, 7.672, 21.588], [6.059, 2.464, 23.556], [9.56, 3.835, 22.086], [6.216, 8.178, 16.571], [1.329, 3.243, 17.748], [0.915, 8.623, 17.891], [8.743, 4.635, 11.687], [7.883, 7.999, 18.402], [1.238, 2.755, 14.767], [0.991, 1.974, 16.398], [7.337, 2.714, 17.297], [10.002, 3.84, 13.752], [8.119, 1.321, 16.143], [4.786, 7.114, 16.143], [9.669, 1.966, 12.534], [2.601, 6.217, 19.803], [3.733, 7.279, 14.73], [6.104, 5.676, 15.927], [3.006, 1.941, 13.837], [0.301, 0.63, 18.374], [4.243, 9.143, 17.946], [9.546, 7.058, 10.254], [2.883, 5.774, 14.295], [8.914, 3.874, 17.383], [0.177, 6.329, 16.156]]}, "structure_after_r2SCAN": {"cell_angstrom": [10.5, 10.5, 29.0], "elements": "O Si O O O Si Si Si Si O O Si O O Si O O Si O O O Si O O O O O Si Si Si O O O O O Si O Si O Si O O O Si Si O O O Si Si O O Si O Si O O O O O O Si O O Si O O O O O O Si Hf O O Hf O Hf O Hf O O Hf O Hf O O O O O Hf Hf Hf O O Hf O O O Hf O Hf O Hf O O O O Hf Hf Hf Hf O Hf O O O Hf O O O O O Hf O Hf O O O O Hf O O O O Hf O O O O O Hf O O O O O O Ga O La Ga Ga O O O O La O O O Ga Ga Ga", "tags": "00010110100001111010110111100011010001011100000110011110100001100101011122221121112222111111222122112222111122111222211221212211111221112122221111111111111111111111", "positions_angstrom": [[9.705, 2.914, 5.469], [5.353, 4.503, 6.88], [2.316, 9.972, 5.994], [6.722, 3.1, 10.379], [0.91, 6.389, 7.809], [8.787, 6.302, 11.545], [5.205, 10.297, 11.98], [0.956, 6.766, 6.21], [1.291, 6.827, 11.777], [6.154, 0.969, 8.075], [7.594, 1.298, 5.907], [10.492, 2.656, 8.619], [0.578, 3.699, 7.524], [8.969, 9.907, 12.55], [5.22, 3.476, 9.798], [1.589, 7.211, 10.24], [2.15, 9.958, 10.36], [9.18, 1.547, 6.246], [5.219, 10.208, 10.37], [6.654, 5.392, 6.5], [2.125, 3.202, 11.977], [2.134, 9.658, 11.952], [1.204, 1.643, 8.997], [3.649, 10.017, 12.492], [9.551, 2.265, 16.139], [5.484, 1.306, 12.562], [5.008, 1.758, 15.073], [7.882, 5.614, 7.506], [3.874, 9.891, 6.53], [2.011, 6.292, 8.995], [1.635, 8.226, 12.505], [7.211, 6.435, 10.657], [5.508, 2.968, 6.363], [-0.074, 6.075, 12.216], [10.183, 0.298, 5.896], [0.75, 9.684, 6.459], [4.953, 0.424, 5.828], [7.977, 7.486, 9.706], [9.308, 1.839, 7.844], [2.799, 4.387, 11.177], [10.176, 0.15, 10.424], [4.397, 4.219, 10.994], [0.666, 5.363, 5.387], [6.073, 1.426, 6.51], [3.725, 6.947, 6.692], [9.153, 5.271, 6.661], [5.13, 4.514, 8.501], [2.17, 4.823, 9.721], [6.229, 1.844, 13.949], [10.303, 4.247, 6.202], [4.221, 5.457, 6.235], [9.639, 3.264, 9.854], [0.956, 0.087, 9.432], [8.287, 7.435, 12.669], [8.14, 3.885, 10.144], [3.804, 10.355, 8.094], [1.093, 0.225, 12.635], [2.442, 7.147, 5.756], [4.506, 8.368, 6.455], [0.769, 9.697, 8.092], [0.193, 8.203, 5.993], [7.823, 8.889, 12.058], [7.935, 10.072, 16.668], [7.91, 7.113, 8.156], [4.909, 0.551, 9.044], [2.531, 5.752, 12.189], [7.689, 4.542, 8.727], [4.44, 2.057, 9.536], [3.37, 6.848, 8.289], [6.313, 9.289, 12.564], [7.734, 8.944, 10.392], [10.028, 0.51, 12.021], [0.705, 6.271, 22.991], [0.697, 2.269, 21.423], [0.705, 4.794, 21.607], [4.203, 1.017, 23.004], [9.727, 8.684, 19.785], [2.302, 9.864, 17.905], [2.455, 5.12, 23.424], [0.834, 2.089, 19.246], [2.617, 0.971, 19.127], [7.95, 0.098, 19.024], [5.953, 3.68, 21.897], [5.955, -0.132, 23.43], [0.702, 1.014, 23.003], [7.701, 10.047, 21.609], [5.953, 3.229, 19.826], [6.612, 3.4, 14.16], [3.793, 6.303, 17.437], [3.71, 4.171, 14.701], [5.312, 3.745, 15.789], [4.245, 2.278, 19.225], [7.704, 6.27, 22.994], [4.2, 7.518, 21.416], [0.703, 10.049, 21.602], [9.427, 9.37, 17.944], [2.452, 2.31, 23.378], [7.698, 2.27, 21.418], [2.097, 0.494, 16.205], [7.696, 6.417, 19.617], [5.956, 7.56, 23.371], [7.702, 1.018, 23.002], [4.204, 10.045, 21.615], [2.453, 3.678, 21.902], [9.3, 2.913, 19.068], [0.865, 5.826, 17.612], [5.571, 0.96, 18.503], [9.394, 7.668, 16.162], [5.953, 8.932, 21.899], [9.452, 8.934, 21.888], [6.239, 9.547, 17.997], [2.539, 4.804, 18.077], [9.124, 5.019, 15.774], [4.204, 6.265, 22.999], [2.447, 7.563, 23.369], [9.446, 2.314, 23.38], [7.699, 7.52, 21.409], [0.7, 7.144, 19.361], [7.833, 5.25, 17.926], [9.454, 5.125, 23.421], [4.202, 4.794, 21.608], [1.088, 5.649, 14.647], [9.454, 7.565, 23.359], [4.184, 7.383, 19.291], [4.2, 2.266, 21.418], [2.452, 8.931, 21.894], [7.468, 0.926, 14.32], [2.469, 3.462, 19.752], [9.639, 5.964, 19.812], [5.772, 8.792, 19.774], [7.668, 6.686, 16.484], [9.454, -0.13, 23.419], [5.954, 5.118, 23.422], [4.145, 3.466, 17.565], [2.417, 8.675, 19.758], [7.431, 1.959, 19.203], [2.449, -0.132, 23.422], [5.721, 6.138, 19.563], [7.703, 4.797, 21.606], [0.706, 7.519, 21.405], [5.95, 2.311, 23.373], [9.451, 3.682, 21.903], [6.14, 8.11, 16.398], [1.239, 3.118, 17.58], [0.82, 8.485, 17.702], [8.539, 4.647, 11.576], [7.788, 7.887, 18.226], [1.155, 2.7, 14.635], [0.882, 1.86, 16.229], [7.24, 2.635, 17.13], [9.966, 3.853, 13.62], [8.026, 1.237, 15.996], [4.709, 7.051, 15.994], [9.622, 1.972, 12.432], [2.503, 6.083, 19.625], [3.686, 7.23, 14.562], [6.029, 5.609, 15.758], [2.945, 1.868, 13.744], [0.21, 0.503, 18.195], [4.135, 9.016, 17.759], [9.473, 7.042, 10.215], [2.837, 5.713, 14.186], [8.836, 3.785, 17.219], [0.097, 6.283, 16.008]]}, "run_times": ["melt and quench of 2 cells with the learned potential PET-MAD, 64 runs (164 atoms): 2,254 to 5,695 s each on 4 vCPUs (AMD EPYC, Intel Xeon).", "r²SCAN relaxation, 128 runs (164 atoms): 129 to 1,368 s each on 16 vCPUs (AMD EPYC, Intel Xeon).", "HSE06 single point, 4 runs (164 atoms): 398 to 776 s each on 16 vCPUs (AMD EPYC)."]}